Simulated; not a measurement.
{"formula": "Bi4O4Se3", "space_group": "Amm2", "property": "infrared spectrum", "method": {"name": "r²SCAN, from the harmonic vibrations at Γ and the Born charges", "program": "dft", "known_error": "In our tests of r²SCAN on 200 measured infrared and Raman lines of 41 crystals, half of the frequencies were within 1.6% and nine in ten within 7%, soft ones worst, but no intensity was compared with a measurement."}, "notes": ["By symmetry, the optical modes are 3A2, seen in Raman spectra alone; and 10A1 + 10B1 + 7B2, seen in both Raman and infrared spectra.", "Only a few kinds of bond are examined in naming a mode's motion, so it may also stretch others.", "The lines are at their harmonic, transverse frequencies, and a negative one is imaginary. Stability away from Γ wasn't calculated. Intensities are areas, averaged over directions and for a mole of the formula as it's written. A relative one has the largest as 100, and is null where symmetry forbids the line. Brackets give the direction of the field that is absorbed. Only the main shares of the kinetic energy are given.", "r²SCAN can greatly overstate the polar distortion of a salt of Pb or Bi, and the frequencies and the static permittivity may then be well off.", "The remaining notes are on the crystal's structure and ground state.", "The ground state's two gaps alone don't show whether spin–orbit coupling has inverted the bands.", "Without spin–orbit coupling, the gap in r²SCAN of a compound of Pb, Bi or Po can be far wider than the real one, as it is in PbTe and Bi₂Te₃.", "With spin–orbit coupling a gap in r²SCAN is usually too narrow, unless the bands are inverted, so it needn't be nearer the real one than the gap without."], "caution": "Some of these results are doubtful; see the notes after them.", "values": {"infrared_active_lines": 27, "strongest_line_cm-1": null, "as_calculated_for_the_unstable_structure": {"strongest_line_cm-1": 232, "its_intensity_km_per_mol": 3010, "total_intensity_km_per_mol": 13346, "highest_polar_longitudinal_frequency_cm-1": 469, "lines": [{"frequency_cm-1": -24, "symmetry": "B1 (∥ a)", "relative_intensity": 32, "raman_active": true, "kinetic_energy": "Bi 56%, Se 40%"}, {"frequency_cm-1": 29, "symmetry": "B2 (∥ b)", "relative_intensity": 48, "raman_active": true, "kinetic_energy": "Se 52%, Bi 43%"}, {"frequency_cm-1": 42, "symmetry": "A2", "relative_intensity": null, "raman_active": true, "kinetic_energy": "Bi 99%"}, {"frequency_cm-1": 50, "symmetry": "B1 (∥ a)", "relative_intensity": 1, "raman_active": true, "kinetic_energy": "Bi 55%, Se 42%"}, {"frequency_cm-1": 56, "symmetry": "B2 (∥ b)", "relative_intensity": 1, "raman_active": true, "kinetic_energy": "Bi 96%"}, {"frequency_cm-1": 64, "symmetry": "B1 (∥ a)", "relative_intensity": 0, "raman_active": true, "kinetic_energy": "Bi 60%, Se 32%"}, {"frequency_cm-1": 73, "symmetry": "B2 (∥ b)", "relative_intensity": 9, "raman_active": true, "kinetic_energy": "Se 62%, Bi 36%"}, {"frequency_cm-1": 76, "symmetry": "A1 (∥ c)", "relative_intensity": 5, "raman_active": true, "kinetic_energy": "Bi 88%"}, {"frequency_cm-1": 78, "symmetry": "B2 (∥ b)", "relative_intensity": 0, "raman_active": true, "kinetic_energy": "Se 53%, Bi 47%"}, {"frequency_cm-1": 83, "symmetry": "B1 (∥ a)", "relative_intensity": 11, "raman_active": true, "kinetic_energy": "Bi 51%, Se 41%"}, {"frequency_cm-1": 87, "symmetry": "A1 (∥ c)", "relative_intensity": 22, "raman_active": true, "kinetic_energy": "Se 71%, Bi 27%"}, {"frequency_cm-1": 99, "symmetry": "A1 (∥ c)", "relative_intensity": 3, "raman_active": true, "kinetic_energy": "Se 92%"}, {"frequency_cm-1": 99, "symmetry": "A2", "relative_intensity": null, "raman_active": true, "kinetic_energy": "Se 98%"}, {"frequency_cm-1": 121, "symmetry": "B1 (∥ a)", "relative_intensity": 10, "raman_active": true, "kinetic_energy": "Se 49%, Bi 47%"}, {"frequency_cm-1": 126, "symmetry": "A1 (∥ c)", "relative_intensity": 0, "raman_active": true, "kinetic_energy": "Bi 97%"}, {"frequency_cm-1": 127, "symmetry": "B1 (∥ a)", "relative_intensity": 13, "raman_active": true, "kinetic_energy": "Se 50%, Bi 48%"}, {"frequency_cm-1": 151, "symmetry": "A1 (∥ c)", "relative_intensity": 0, "raman_active": true, "kinetic_energy": "Bi 98%"}, {"frequency_cm-1": 194, "symmetry": "B1 (∥ a)", "relative_intensity": 85, "raman_active": true, "kinetic_energy": "O 79%, Se 17%", "motion": "stretches Bi–O"}, {"frequency_cm-1": 223, "symmetry": "A1 (∥ c)", "relative_intensity": 0, "raman_active": true, "kinetic_energy": "Se 99%"}, {"frequency_cm-1": 232, "symmetry": "B2 (∥ b)", "relative_intensity": 100, "raman_active": true, "kinetic_energy": "O 90%", "motion": "stretches Bi–O"}, {"frequency_cm-1": 289, "symmetry": "B1 (∥ a)", "relative_intensity": 3, "raman_active": true, "kinetic_energy": "O 96%", "motion": "stretches Bi–O"}, {"frequency_cm-1": 296, "symmetry": "A2", "relative_intensity": null, "raman_active": true, "kinetic_energy": "O 98%", "motion": "stretches Bi–O"}, {"frequency_cm-1": 297, "symmetry": "B2 (∥ b)", "relative_intensity": 1, "raman_active": true, "kinetic_energy": "O 98%", "motion": "stretches Bi–O"}, {"frequency_cm-1": 317, "symmetry": "A1 (∥ c)", "relative_intensity": 4, "raman_active": true, "kinetic_energy": "O 97%", "motion": "stretches Bi–O"}, {"frequency_cm-1": 328, "symmetry": "B1 (∥ a)", "relative_intensity": 0, "raman_active": true, "kinetic_energy": "O 91%", "motion": "stretches Bi–O"}, {"frequency_cm-1": 342, "symmetry": "A1 (∥ c)", "relative_intensity": 13, "raman_active": true, "kinetic_energy": "O 98%", "motion": "stretches Bi–O"}, {"frequency_cm-1": 365, "symmetry": "B1 (∥ a)", "relative_intensity": 2, "raman_active": true, "kinetic_energy": "O 100%", "motion": "stretches Bi–O"}, {"frequency_cm-1": 378, "symmetry": "A1 (∥ c)", "relative_intensity": 68, "raman_active": true, "kinetic_energy": "O 94%", "motion": "stretches Bi–O"}, {"frequency_cm-1": 407, "symmetry": "B2 (∥ b)", "relative_intensity": 9, "raman_active": true, "kinetic_energy": "O 99%", "motion": "stretches Bi–O"}, {"frequency_cm-1": 419, "symmetry": "A1 (∥ c)", "relative_intensity": 3, "raman_active": true, "kinetic_energy": "O 97%", "motion": "stretches Bi–O"}]}}, "structure": {"cell": {"a": 8.379, "b": 3.923, "c": 13.282}, "sites": [["Bi", "2a", 0, 0, 0], ["Bi", "2b", 0.5, 0, 0.0165], ["Bi", "4c", 0.2324, 0, 0.6879], ["O", "2a", 0, 0, 0.5824], ["O", "2b", 0.5, 0, 0.612], ["O", "4c", 0.2402, 0, 0.0848], ["Se", "2a", 0, 0, 0.2969], ["Se", "4c", 0.3542, 0, 0.3516]], "relaxed_in": "r²SCAN", "starting_structure": "a calculated one, made by putting other elements into a structure from the Materials Project or the Crystallography Open Database and relaxing it with the learned potential PET-OMat"}, "ground_state": {"method": "r²SCAN", "program": "dft", "energy_above_hull_meV_per_atom": 49, "magnetic_order": "none"}, "notes_on_the_results": {"notes": ["The second strongest line, at 194 cm⁻¹, is 85% as strong as the strongest, so a small error could make them change places. No line or strength counts as a value, since the structure is unstable.", "The Born charges, as means over directions and each element's atoms, are 5.65 for Bi, −3.76 for O and −2.52 for Se. A line's dipole needn't follow from the mean Born charges, since their principal values run from 4.34 to 6.68 for Bi, from −4.65 to −3.10 for O and from −5.89 to −0.07 for Se.", "An imaginary frequency means that in r²SCAN the crystal would distort along that vibration. Moving the atoms along the vibration at 24i cm⁻¹ would lower the space group to Cm.", "Spin–orbit coupling more than halves the gap in r²SCAN, so these values, which leave it out, may be far off."]}, "run_times": {"this_property": ["r²SCAN DFPT Γ-point phonons, permittivity and Born charges with their ground state (11 atoms, 120 k-points, further k-points of its own for the field's response): 79 s on 16 vCPUs (AMD EPYC).", "r²SCAN DFPT Γ-point phonons with their ground state (11 atoms, 432 k-points): 2.1 min on 16 vCPUs (AMD EPYC).", "Together these used 54 vCPU-minutes."]}}